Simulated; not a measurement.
{"formula": "Rb3Ag2HgBr9", "space_group": "P-3m1", "property": "band gap", "method": {"name": "HSE06, without phonons or spin–orbit coupling, but for the values that name the coupling", "program": "dft", "known_error": "In our tests HSE06 closed several narrow gaps, of up to 0.3 eV, and an optical one of 0.75 eV. A zero can also be false where the real crystal has a lower symmetry."}, "notes": ["The calculation keeps the crystal's symmetry, so it could miss a gap that needs orbitals or charges to order, or atoms to pair.", "The remaining notes are on the crystal's structure and ground state.", "By the formula's charges, there are holes on its Ag, its Hg or its anions, which r²SCAN+rVV10 may spread too far. So the real crystal may have moments or a gap, as most other salts with such holes do in our calculations."], "values": {"band_gap_eV": 0.0, "band_gap_with_spin_orbit_eV": 0.0}, "structure": {"cell": {"a": 7.618, "c": 9.327}, "sites": [["Rb", "1a", 0, 0, 0], ["Rb", "2d", "1/3", "2/3", 0.331], ["Ag", "2d", "1/3", "2/3", 0.8389], ["Hg", "1b", 0, 0, 0.5], ["Br", "3e", 0.5, 0, 0], ["Br", "6i", 0.1686, 0.8314, 0.6703]], "relaxed_in": "r²SCAN+rVV10", "starting_structure": "a calculated one from the Alexandria database"}, "ground_state": {"method": "r²SCAN+rVV10", "program": "dft", "energy_above_hull_meV_per_atom": 22, "band_gap_eV": 0.0, "band_gap_with_spin_orbit_eV": 0.0, "magnetic_order": "none"}, "notes_on_the_results": {"notes": ["When HSE06 is made self-consistent with spin–orbit coupling, there is still no gap.", "The remaining notes are on the crystal's structure and ground state.", "The ground state's Fermi level lies about 0.6 eV below a gap of about 0.4 eV, with 2 holes between them for every 15 atoms."]}, "run_times": {"this_property": ["HSE06 single point with band energies (15 atoms, 36 k-points, bands at 3 k-points): 53 s on 16 vCPUs (Intel Xeon).", "HSE06 single point (15 atoms, 36 k-points): 21 s on 16 vCPUs (Intel Xeon).", "r²SCAN+SOC single point with band energies (15 atoms, 72 k-points, with a search for the band edges over many further k-points): 32 s on 16 vCPUs (Intel Xeon).", "HSE06+SOC single point with band energies (15 atoms, 36 k-points, bands at 2 k-points): 3.5 min on 32 vCPUs (Intel Xeon).", "r²SCAN single point (15 atoms, 18 k-points): 24 s on 4 vCPUs (Intel Xeon).", "r²SCAN single point (15 atoms, 243 k-points): 11 s on 16 vCPUs (Intel Xeon).", "r²SCAN single point with band energies (15 atoms, 5×5×5 k-mesh, bands at 84 k-points): 31 s on 16 vCPUs (Intel Xeon).", "Together these used 2.6 vCPU-hours."]}}